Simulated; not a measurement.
{"formula": "TlTiO(PO4)", "space_group": "Pna2_1", "property": "relaxed structure and ground state", "method": {"name": "RPBE", "program": "dft", "in_general": "The crystal is relaxed with density functional theory in a plane-wave PAW code, using RPBE, a GGA functional, with spin. DFT starts from a learned potential's guess (PET-MAD or PET-OMat) where that lies near the starting structure, and from the starting structure too where the guess goes far. A few collinear magnetic orders are tried wherever a moment survives, and the relaxation keeps the starting symmetry unless such an order lowers it. All this is at 0 K, for perfectly ordered crystals, without zero-point energy, spin–orbit coupling, a Hubbard U or long-range dispersion forces.", "caveats": ["Spin–orbit coupling, which is left out, may narrow this gap. In our tests on 202 insulators with thallium, pooled over methods from PBE and r²SCAN to hybrids and G₀W₀, it took 0.15 eV off the gap in the median, and up to 1.0."]}, "values": {"volume_Å3_per_atom": 15.0, "density_g_per_cm3": 5.03, "formation_energy_eV_per_atom": -2.212, "band_gap_eV": 2.82, "least_direct_gap_eV": 2.87, "magnetic_order": "none"}, "structure": {"cell": {"a": 13.313, "b": 6.668, "c": 10.815}, "sites": [["Tl", "4a", 0.1014, 0.1988, 0], ["Tl", "4a", 0.1159, 0.7884, 0.2469], ["Ti", "4a", 0.1312, 0.4975, 0.5758], ["Ti", "4a", 0.2458, 0.7676, 0.8249], ["P", "4a", 0.0001, 0.3392, 0.3158], ["P", "4a", 0.1814, 0.0042, 0.5648], ["O", "4a", 0.016, 0.5377, 0.6926], ["O", "4a", 0.0146, 0.485, 0.4258], ["O", "4a", 0.0953, 0.7959, 0.8378], ["O", "4a", 0.0965, 0.2091, 0.2959], ["O", "4a", 0.1166, 0.1938, 0.5927], ["O", "4a", 0.1167, 0.8158, 0.5348], ["O", "4a", 0.2223, 0.457, 0.435], ["O", "4a", 0.2225, 0.5483, 0.6876], ["O", "4a", 0.2493, 0.4599, 0.1788], ["O", "4a", 0.2489, 0.5472, 0.95]], "relaxed_in": "RPBE", "starting_structure": "a measured one from the Crystallography Open Database", "before_relaxation": {"space_group": "Pna2_1", "cell": {"a": 12.906, "b": 6.468, "c": 10.519}, "sites": [["Tl", "4a", 0.1027, 0.1958, 0], ["Tl", "4a", 0.1139, 0.79, 0.2428], ["Ti", "4a", 0.1283, 0.5003, 0.576], ["Ti", "4a", 0.2471, 0.7686, 0.825], ["P", "4a", 0.0012, 0.3343, 0.317], ["P", "4a", 0.1815, 0.0026, 0.5642], ["O", "4a", 0.0116, 0.539, 0.693], ["O", "4a", 0.0145, 0.482, 0.427], ["O", "4a", 0.0941, 0.805, 0.833], ["O", "4a", 0.0999, 0.204, 0.3], ["O", "4a", 0.1143, 0.19, 0.594], ["O", "4a", 0.115, 0.813, 0.534], ["O", "4a", 0.223, 0.465, 0.435], ["O", "4a", 0.2234, 0.545, 0.689], ["O", "4a", 0.2463, 0.459, 0.178], ["O", "4a", 0.2458, 0.545, 0.949]]}}, "measured": ["Measured at 293 K: a = 12.906 Å, b = 6.468 Å and c = 10.519 Å (European Journal of Solid State and Inorganic Chemistry 33, 607, 1996; COD 4030820). The relaxed volume is 9.3% larger. In the measured cell, the relaxed fractional coordinates put every atom within 0.08 Å of its measured place."], "notes_on_the_results": {"notes": ["Relaxed TlTiO(PO₄): space group Pna2_1, 64 atoms in the primitive cell, 15.00 Å³ per atom, 5.03 g/cm³", "Neighbours: Tl1 has 9 O at 2.73 to 3.26 Å [1 more O at 3.85 Å]. Tl2 has 8 O at 2.84 to 3.32 Å [1 more O at 3.52 Å]. Ti1 has 6 O (1 at 1.75 and 5 at 1.97 to 2.25 Å) [TiO₆ octahedron, uneven bonds, angles 80 to 101°]. Ti2 has 6 O at 1.79 to 2.16 Å [TiO₆ octahedron, uneven bonds, angles 84 to 97°]. P1 and P2 have 4 O at 1.55 to 1.58 Å. O1, O4, O6, O9 and O10 have 1 P at 1.56 to 1.58 Å, 1 Ti at 2.00 to 2.18 Å (P–O–Ti 133 to 135°) and 2 Tl at 2.86 to 3.32 Å. O2 has 1 P at 1.55 Å, 1 Ti at 2.25 Å (P–O–Ti 132°) and 2 Tl at 2.73 and 3.11 Å. O3 has 1 P at 1.57 Å, 1 Ti at 2.02 Å (P–O–Ti 137°) and 1 Tl at 3.21 Å. O5 has 1 P at 1.56 Å and 1 Ti at 2.04 Å (P–O–Ti 137°). O7 has 2 Ti at 1.79 and 1.97 Å (139° apart) and 2 Tl at 2.93 and 3.32 Å. O8 has 2 Ti at 1.75 and 2.11 Å (136° apart) and 2 Tl at 2.84 and 3.26 Å. The shortest Tl–P distance is 3.45 Å, Ti–Ti 3.52 Å, Tl–Ti 3.78 Å and Tl–Tl 3.83 Å.", "Formation energy: −2.212 eV per atom, from hcp Tl (space group P6_3/mmc), hcp Ti (space group P6_3/mmc), black P (space group Cmce; measured enthalpies usually start from red P or else from white P, which lies higher) and O₂ molecules.", "Magnetism: no moments survive from a start with parallel spins.", "Band gap (RPBE): 2.82 eV, indirect, from the zone-boundary point k = (0, 0, 0.5) to Γ. At their nearest, the two edges' k-points lie 0.29 Å⁻¹ apart. The least direct gap is 2.87 eV, at a point near k = (0, 0, 0.33). Spin–orbit coupling, which is left out, may narrow this gap. In our tests on 202 insulators with thallium, pooled over methods from PBE and r²SCAN to hybrids and G₀W₀, it took 0.15 eV off the gap in the median, and up to 1.0. Here k is in the reciprocal axes of the conventional cell."]}, "run_times": {"this_calculation": ["The learned potential PET-MAD, first guess at the structure, which DFT may not use (64 atoms): 16 s on 4 vCPUs (AMD EPYC).", "RPBE single point (64 atoms, 12 k-points, spin-polarised): 24 s on 16 vCPUs (Intel Xeon).", "RPBE relaxation, 2 runs (64 atoms): 33 s (54 k-points, 2 steps) and 57 s (12 k-points, 9 steps) on 16 vCPUs.", "RPBE single point with band energies, 2 runs (64 atoms, 12 k-points): 73 s (bands at 34 k-points) and 77 s (bands at 40 k-points) on 16 vCPUs.", "Together these used 71 vCPU-minutes."]}}